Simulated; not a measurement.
{"formula": "VAs2", "space_group": "C2/m", "property": "phonon-limited electrical resistivity", "method": {"name": "An attempt at harmonic phonons and their coupling to the electrons by linear response in r²SCAN, without spin–orbit coupling, and then at the Boltzmann equation, whose result our own script scales to the converged plasma energy", "program": "dft"}, "notes": ["The DFT code relaxed the crystal again in r²SCAN, where its volume is the same. Linear response gave its harmonic phonons and their coupling to the electrons, on a mesh that stands for a supercell 12 Å wide. The electrons' smearing of 0.4 eV, with which the phonons were calculated, can hide a weak charge-density wave. For the sums over the Fermi surface, the phonons and their coupling were interpolated onto a much denser mesh."], "caution": "Some of these results are doubtful; see the notes after them.", "values": {"resistivity_300K_microohm_cm": null}, "structure": {"cell": {"a": 9.031, "b": 3.284, "c": 7.473, "beta": 119.94}, "sites": [["V", "4i", 0.1546, 0, 0.1946], ["As", "4i", 0.1475, 0, 0.5345], ["As", "4i", 0.4038, 0, 0.1039]], "relaxed_in": "r²SCAN", "starting_structure": "a calculated one from the Materials Project"}, "ground_state": {"method": "r²SCAN", "program": "dft", "energy_above_hull_meV_per_atom": 7, "magnetic_order": "none"}, "notes_on_the_results": {"notes": ["No value is given. It is a semimetal or a poor metal, with a plasma energy of 1.1 eV in r²SCAN, whose few carriers depend too much on the functional and the mesh.", "The run's numbers follow all the same. They may be far off.", "By the Boltzmann equation, phonons give a perfect crystal 64.1 μΩ cm at 300 K, as the inverse of its mean conductivity. Its principal values are 40.9 at 39° to c, 76.4 along b and 109 at 9° to a.", "Carriers, in r²SCAN: a plasma energy of 1.15 eV, 0.12 states per eV per atom at the Fermi level, and a root mean square speed of 0.26 × 10⁶ m/s. The plasma energy is a root mean square over directions. Its principal values are 0.864 at 10° to a, 1.07 along b and 1.44 at 40° to c.", "Scattering: λ = 0.09, and λ_tr = 0.08 with each collision counted by how much it turns the current. Half of λ_tr comes from phonons under 24.1 meV. The lifetime, by Drude's formula, is 57.7 fs.", "In μΩ cm, the resistivity is 1207 λ_tr over the square of the plasma energy in eV, times 0.91 for how fully 300 K excites the phonons, and times 0.91 for the rest: the current favours the states that scatter least, and the bands change within kT of the Fermi level. With only the temperature and the phonons' excitation changed, as in Ziman's formula, it rises by 0.393% per K at 300 K, and falls to 7.07 μΩ cm at 77 K, where that formula errs high. Half of the resistivity at 77 K comes from phonons under 17.9 meV.", "The mean free path, weighted by the current, is 17.5 nm. A square wire 8 nm wide along the best of three directions at right angles would have 96.3 μΩ cm, if its walls scatter every electron diffusely. Wires in other directions may differ: in our two tests on cubic metals, they gave up to 7% more in NiAl, and about twice as much in ReO₃.", "By Drude's formula, the resistivity is scaled from the plasma energy on the Fermi surface's mesh to the converged one. The mean free path isn't scaled, and its change with the mesh isn't given. With an eighth of the points on the mesh for the Fermi surface, the resistivity comes out 2% lower, and changes by up to 2% along single directions, and the wire's differs by 1%. The full mesh's density of states is within 3% of the converged one. The phonons' own mesh wasn't refined. At q = (0, 0, 0.5), q = (0.5, 0.5, 0) and q = (1, 0, −0.5) in the reciprocal axes of the cell that is given, where a distortion would double the primitive cell, the phonons are merely interpolated, so an instability there could be missed."], "on_the_method": {"known_error": "In our tests it gave 0.35 to 1.6 times the measured resistivities of 37 compounds, and typically 0.85 times. Those runs had passed the checks that this one failed."}}, "run_times": {"this_property": ["r²SCAN single point, 2 runs (6 atoms): 12 s (108 k-points) and 34 s (960 k-points) on 4 vCPUs (Intel Xeon).", "r²SCAN relaxation (6 atoms, 400 k-points, 2 steps): 11 s on 16 vCPUs (Intel Xeon).", "r²SCAN DFPT electron–phonon coupling with its ground state, Boltzmann resistivity and Eliashberg equations (6 atoms, 648 k-points, 24-point q-mesh, 12,288-point fine k- and q-mesh): 74 min on 60 vCPUs (Intel Xeon).", "Together these used 74 vCPU-hours."]}}